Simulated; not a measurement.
{"formula": "LaSb2", "space_group": "Cmce", "property": "pair of antisites", "of": {"defect": "La and Sb on each other's sites", "charge": 0}, "method": {"name": "r²SCAN+rVV10 supercell, relaxed in a fixed cell", "program": "dft", "known_error": "It wasn't checked against measurement; in our tests larger cells changed it by up to 0.52 eV, and may change it by more where the two atoms aren't neighbours or leave their sites."}, "notes": ["Two nearby atoms of unlike elements, from among La and Sb, were exchanged in a supercell of 60 atoms that repeats every 9.8 Å, and all atoms were relaxed in the fixed cell.", "An element's sites are numbered in the order in which the structure lists them.", "The values leave out spin–orbit coupling."], "structure": {"cell": {"a": 6.328, "b": 6.208, "c": 18.738}, "sites": [["La", "8f", 0, 0.1346, 0.1099], ["Sb", "8e", 0.25, 0.3696, 0.25], ["Sb", "8f", 0, 0.1295, 0.4383]], "relaxed_in": "r²SCAN+rVV10", "starting_structure": "a calculated one from the Materials Project"}, "values": {"energy_to_exchange_two_nearby_atoms_eV": 2.55}, "ground_state": {"method": "r²SCAN+rVV10", "program": "dft", "energy_above_hull_meV_per_atom": 0, "magnetic_order": "none"}, "notes_on_the_results": {"notes": ["The cheapest pair that stays exchanged is La–Sb1 (3.39 Å), whose exchange takes 2.55 eV.", "The mean distance to the atoms that were nearest to each site goes from 3.37 to 3.53 Å with Sb on La's site (1 La and 8 Sb, which end at 2.84 to 4.46 Å) and from 3.22 to 3.47 Å with La on Sb1's site (5 Sb and 1 La, which end at 3.14 to 4.39 Å). Those atoms are each site's nearest before the swap, and needn't be so afterwards. The distances that shorten by 0.4 Å or more, to under 3.6 Å, are 2 La–Sb from 4.17 to 3.33 Å, 1 La–Sb from 4.45 to 3.41 Å, 1 Sb–Sb from 3.29 to 2.84 Å and 1 Sb–Sb from 3.53 to 3.06 Å. In all, 1 Sb and 1 La move by 1.1 to 1.2 Å.", "The swap is set against the supercell relaxed without it, which lies 0.03 eV under the undistorted crystal. A learned potential (PET-OMat) gave DFT its first guesses, and found no other low minimum by pushing the atoms around this pair, leaving aside any in which it goes back. Also relaxed: La–Sb1 (3.48 Å), 0.32 eV higher; La–Sb2 (3.26 Å), 0.55 eV higher; La–Sb2 (3.20 Å), 1.02 eV higher. That comparison is only on the relaxation's coarser k-points. La–Sb2 (3.29 Å) and La–Sb2 (3.53 Å) don't count, since on relaxing one of the two atoms goes back to its own site."]}, "run_times": {"this_property": ["The learned potential PET-OMat, relaxations of a supercell with an antisite pair (60 atoms, 6 defect positions): 41 s on 16 vCPUs (Intel Xeon).", "r²SCAN+rVV10 relaxation in a fixed cell, 7 runs (60 atoms, 12 k-points): from 93 s (6 steps) to 5.4 min (16 steps) on 16 vCPUs (AMD EPYC), summing to 21 min.", "r²SCAN+rVV10 single point, 3 runs: from 60 s (12 atoms, 450 k-points) to 6.8 min (60 atoms, 90 k-points) on 16 vCPUs (AMD EPYC), summing to 14 min.", "r²SCAN+rVV10 single point (12 atoms, 60 k-points): 23 s on 4 vCPUs (AMD EPYC).", "Together these used 9.4 vCPU-hours.", "Its runs, timed or not, include those on the perfect crystal."]}}